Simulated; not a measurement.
{"formula": "Ca3Ag4Al7", "space_group": "C2/m", "property": "optical response and colour of a metal", "method": {"name": "r²SCAN", "program": "dft", "known_error": "In our tests on 21 metals, its reflectance near 633 nm missed the measured one by 4 percentage points in the median, but by 19 to 28 in copper, TiN and AuAl₂, and in an earlier test by 38 in VN."}, "notes": ["The spectrum is that of independent particles, without local fields or spin–orbit coupling. The free electrons' damping isn't calculated, but taken as 0.1 eV. The transitions between bands are smeared by 0.1 eV, and their lifetimes, which would smooth peaks and dips, are left out.", "A reflectance is a flat surface's at normal incidence, and the colour is that of its mirror reflection in daylight. They and ε are means over polarisations. The film is free-standing and has that mean ε, and the sunlight is AM1.5G. The sphere is far smaller than the wavelength, and a value for a range is a mean over photon energy.", "r²SCAN puts the filled d bands of Ag too high, so any transitions from them begin too low, in a true metal by some tenths of an eV.", "The lowest plasmon is taken as the first energy at which ε₁ rises through zero with an ε₂ under 2, or under 5 if that zero is sharp. The strongest peak of energy loss can lie far higher. Over 8 eV ε₁ often grazes zero, so the plasmon can be many eV wide, and another zero could have counted. Its energy hasn't been tested against measurement."], "structure": {"cell": {"a": 16.029, "b": 4.401, "c": 9.704, "beta": 125.08}, "sites": [["Ca", "2a", 0, 0, 0], ["Ca", "4i", 0.3042, 0, 0.3077], ["Ag", "4i", 0.1217, 0, 0.8407], ["Ag", "4i", 0.3379, 0, 0.7119], ["Al", "2c", 0, 0, 0.5], ["Al", "4i", 0.1378, 0, 0.4144], ["Al", "4i", 0.3237, 0, 0.9773], ["Al", "4i", 0.4988, 0, 0.7006]], "relaxed_in": "r²SCAN", "starting_structure": "a calculated one from the Alexandria database"}, "values": {"unscreened_plasma_energy_of_free_electrons_eV": 4.05, "least_unscreened_plasma_energy_over_polarisations_eV": 3.31, "polarisation_of_plasmon_and_onset": "in the direction in which the crystal conducts best", "lowest_plasmon_eV": 12.73, "interband_onset_eV": null, "reflectance_percent": {"450 nm": 66, "550 nm": 66, "633 nm": 67, "650 nm": 67}, "permittivity_at_633_nm": {"ε1": -11, "ε2": 23}, "interband_ε2": {"0.5 eV": 69, "0.75 eV": 62, "1 eV": 47, "1.25 eV": 38, "1.5 eV": 32, "2 eV": 22, "3 eV": 9.7, "5 eV": 4.4}, "plasmonic_quality_−ε1/ε2_at_633_nm": 0.48, "colour_CIELAB": {"L*": 85, "a*": 0, "b*": 0, "C*": 1}, "sunlight_absorbed_by_an_opaque_piece_percent": 32, "daylight_through_a_10_nm_film_percent": 20, "width_of_hyperbolic_range_eV": 0.0, "absorption_of_a_small_sphere_in_water_um2_per_um3": {"400 to 700 nm": 15, "700 to 1350 nm": 4.0}, "mean_interband_ε2_from_800_to_2500_nm": 49}, "ground_state": {"method": "r²SCAN", "program": "dft", "energy_above_hull_meV_per_atom": 35, "magnetic_order": "none"}, "notes_on_the_results": {"notes": ["The free electrons' plasma energy is 4.05 eV (5.0 along b, 3.6 at 61° from a and 3.3 at 26° from c). The plasmon is given for light polarised in the direction in which the crystal conducts best. With the transitions between bands, the lowest plasmon lies at 12.73 eV, where that polarisation's ε₁ rises through zero and ε₂, with the free electrons' part, is 0.60.", "For light polarised in the direction in which the crystal conducts best, the ε₂ of the transitions between bands is already over 1 at 0.3 eV, the lowest energy that is looked at, so no onset is given. A clear window, in which it stays under 1 just above the plasmon, is looked for only where the plasmon lies under 5 eV.", "At 633 nm, depending on the polarisation, the reflectance runs from 63 to 71%, a contrast of 8 points.", "The absorption of a small sphere of it in water has no strong, clear peak between 0.5 and 5 eV, but rises to 121 μm² per μm³ by 5 eV. The sphere's plasmon needs ε₁ near −3.5 and a small ε₂.", "From 0.42 eV to 0.72 eV, ε₁ is negative for one polarisation and positive for another. But to count as hyperbolic it has to be larger in size than ε₂ in both, and no such range is 0.05 eV wide. Within that stretch it comes nearest at 0.52 eV, where ε is −78 + 75i along b and 21 + 87i at 25° from c."]}, "run_times": {"this_property": ["r²SCAN single point with independent-particle optics (14 atoms, 240 k-points, 162 bands, k·p interpolation between the k-points): 56 s on 16 vCPUs (AMD EPYC)."]}}